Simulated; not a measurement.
{"formula": "Sr2CoN2", "space_group": "I4/mmm", "property": "magnetic ground state among collinear orders", "method": {"name": "r²SCAN", "program": "dft", "known_error": "On insulators without a U in our tests, it told rightly whether a magnet has a net moment or is an antiferromagnet in 124 of 135, missed measured ordered moments by 0.4 μB on average, and gave an order to 9 of 22 that really have none. Its competing phases and elements may have used one too. Put on one zero, their energies agreed within 0.13 meV per atom in nine of ten, but about one magnetic run in fifty ended in another state."}, "notes": ["The moments are spins alone, and a site's is that within a sphere whose radius is about 0.4 of its atom's shortest bond."], "caution": "Some of these results are doubtful; see the notes after them.", "structure": {"cell": {"a": 3.829, "c": 12.648}, "sites": [["Sr", "4e", 0, 0, 0.3484], ["Co", "2a", 0, 0, 0], ["N", "4e", 0, 0, 0.1402]], "relaxed_in": "r²SCAN", "starting_structure": "a calculated one from the Materials Project"}, "values": {"magnetic_order": "antiferromagnetic", "kind_of_order_is_decided_in_this_method": true, "net_moment_μB_per_formula_unit": 0.0, "site_moments_μB": {"Co": [2.06, -2.06], "N": [0.22, -0.22]}, "list_of_orders": [{"order": "the ground state's order (spins opposed in half of the Co–Co pairs at 3.83 Å and half at 6.88 Å)", "energy_meV_per_magnetic_atom": -11.2}, {"order": "spins opposed in none of the Co–Co pairs at 3.83 Å and all at 6.88 Å", "energy_meV_per_magnetic_atom": -6.7}, {"order": "parallel spins", "energy_meV_per_magnetic_atom": 0}, {"order": "spins opposed in all of the Co–Co pairs at 3.83 Å and half at 6.88 Å", "energy_meV_per_magnetic_atom": 7.9}]}, "ground_state": {"method": "r²SCAN", "program": "dft", "energy_above_hull_meV_per_atom": 0}, "notes_on_the_results": {"notes": ["By their coarse meshes of k-points, the list's energies can be several meV off.", "Spins are opposed in half of the Co–Co pairs at 3.83 Å and in all at 5.42 Å. The spins form alternating (101) layers, 3.7 Å apart.", "This is the lowest state found from five collinear starts. The list's distances and energies, per Co, are from rougher runs with fewer k-points, on the structure relaxed from parallel spins. With the full k-points, and relaxed only where that promised a gain, this state lies 11.4 meV per Co below parallel spins. Relaxing this order promised next to no gain, so its structure is the one to which the parallel start relaxed. The list leaves out the state without moments, which lies at +790. In the list, the states at −6.7 and 0 are metals.", "Without a U, the gap in r²SCAN of a compound with moments on an open d shell can be several times too narrow."]}}